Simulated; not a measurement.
{"material": "amorphous SiO₂/largely crystalline HfO₂ with an oxide layer of 75% Al and 25% V", "family": "dipole layers between amorphous silica and largely crystalline hafnia", "design": {"dopant": "V", "codopant": "Al", "share": 75}, "added_cations_1e14_per_cm2": {"Al": 5.44, "V": 1.81}, "method": "Learned potentials made this structure. NEP89 quenched the two films, and PET-MAD relaxed them, and then, with every mass set to 25 u, melted the middle of the stack at 5000 K, held it at 3200 K for 4.5 ps, cooled it to 1400 K in 9 ps and then to 100 K, and relaxed it. r²SCAN at 500 eV (PAW, Γ point, dipole correction) then relaxed it for up to 12 steps, towards 0.12 eV/Å. Atoms tagged 0 stayed where the potentials put them, and those tagged 2 moved as one body. The undoped stacks' and crystalline oxides' values were calculated beforehand in the DFT code, with the same PAW files. A threshold shift is the vacuum step of a blank, which is the same stack with a layer of HfO₂, less this stack's.", "check_against_measurements": "This method missed its check: for six elements, differences between mean shifts were 0.32 V off, where 0.25 was allowed and predicting no change gives 0.44. That supports a large change's direction, and not its size. The other quantities are unchecked. Measured with Al alone, in other stacks: +40 mV for each 10¹⁴/cm² (Suarez-Segovia et al., IEEE Electron Device Letters), and +0.12 V for 0.56 nm of its oxide (Zheng et al., IEEE Transactions on Electron Devices, 2022). No measured shift was compared for V.", "limits": "There is no silicon channel, gate metal or fixed charge, and the layer was put at the interface by hand. The potentials have no explicit long-range electrostatics. PET-MAD's energies favour large dipoles more than r²SCAN's do, so it probably exaggerates differences between layers. The slab's free faces can set its gap. The melt's height is fixed by an assumed volume for each oxide, which the added thickness mostly repeats.", "note": "This is one small glass. Its step scatters from glass to glass by 0.6 to 1.2 V, depending on the layer, so only the mean of many is a prediction. A state's shares are as the DFT code divides it among the atoms, and another division would give other shares.", "zero_of_the_shifts": "The blank only adds HfO₂ to HfO₂, which should shift nothing, yet its vacuum step lies 0.26 ± 0.05 V from that of the stack with no layer, for an unknown cause. So the zero of these shifts is unsure by about that much, and those from the blank were mostly more negative than the measured ones.", "threshold_shift_of_all_cells_V": {"mean": 0.284, "standard_error": 0.077, "cells": 127, "mean_from_the_stack_with_no_layer": 0.555}, "r2SCAN": {"vacuum_step_hafnia_less_silica_eV": -2.558, "slab_gap_eV": 1.832, "highest_filled_state_shares": {"Si": 0.03, "O": 0.95, "Hf": 0.0, "Al": 0.01, "V": 0.0}, "lowest_empty_state_shares": {"Si": 0.0, "O": 0.3, "Hf": 0.03, "Al": 0.0, "V": 0.66}, "threshold_shift_V": 0.779, "largest_force_left_eV_per_angstrom": 0.476, "dopants": {"Al": {"effective_coordination_number": 3.8, "oxygen_bond_angstrom": 1.764, "share_of_its_oxygens_on_Si": 0.62, "share_of_its_oxygens_on_Hf": 0.43}, "V": {"effective_coordination_number": 3.81, "oxygen_bond_angstrom": 1.707, "share_of_its_oxygens_on_Si": 0.12, "share_of_its_oxygens_on_Hf": 0.62}}, "Si_O_Si_bridges": 40, "oxygens_on_one_Si": 17, "O_O_bonds": 0}, "structure_from_the_learned_potentials": {"cell_angstrom": [10.5, 10.5, 29.0], "elements": "Si O O Si O O O O O O O O O O Si O O O O Si O Si O Si O O O Si O O Si O Si Si O O O O O Si O O Si Si Si Si Si O O O O O O Si Si O O O Si Si Si Si O O O O O O Si Si O O O O O Hf O O Hf Hf O O O Hf Hf O Hf O Hf O O Hf O O O O O O O O O O Hf Hf O Hf O Hf Hf Hf O O Hf O O O O O O O O Hf O O O O O O Hf O O Hf O Hf Hf O Hf O Hf Hf Hf O O O O O O O O O Al O V O O V Al Al O O Al O O Al O Al", "tags": "0110000011001011011111110101001001100110111010111110011011000011000001101222211212122212221112222212212111211111211122111211212112221111222121221111111111111111111111", "positions_angstrom": [[5.218, 5.362, 8.018], [0.783, 7.944, 12.964], [10.346, 2.043, 9.265], [4.324, 3.213, 6.129], [1.137, 1.319, 5.944], [6.629, 0.207, 6.147], [0.399, 10.289, 8.099], [4.559, 6.758, 7.458], [0.299, 4.548, 9.595], [0.041, 2.695, 13.433], [2.836, 3.386, 5.487], [2.194, 7.564, 6.674], [0.515, 8.334, 10.292], [7.838, 1.337, 8.264], [1.049, 3.145, 9.256], [8.537, 6.152, 9.758], [4.456, 1.588, 6.257], [8.906, 9.472, 9.565], [6.755, 4.824, 11.647], [0.734, 3.999, 14.024], [5.252, 5.357, 9.595], [4.16, 10.058, 9.406], [3.252, 0.849, 9.736], [3.833, 4.715, 13.448], [0.028, 6.51, 5.526], [9.698, 9.859, 12.02], [10.154, 7.907, 7.68], [10.217, 8.28, 11.776], [5.563, 3.87, 5.252], [4.366, 4.037, 7.551], [3.649, 8.363, 18.857], [4.326, 9.26, 6.306], [7.028, 4.199, 5.954], [9.271, 4.935, 9.118], [2.771, 1.082, 15.053], [3.38, 8.829, 8.67], [7.637, 2.713, 6.163], [4.739, 9.525, 10.79], [3.295, 1.553, 12.225], [1.472, 2.885, 6.223], [2.188, 3.055, 10.389], [6.285, 7.414, 11.112], [5.83, 8.787, 11.74], [0.607, 7.782, 6.356], [0.461, 6.901, 14.173], [0.201, 0.11, 6.477], [8.468, 10.201, 10.97], [4.074, 4.937, 11.899], [5.782, 0.038, 17.631], [8.317, 3.626, 9.371], [5.218, 8.593, 13.229], [1.792, 2.91, 7.815], [9.182, 0.542, 6.166], [5.353, 4.471, 10.946], [8.724, 2.076, 9.407], [9.522, 5.233, 7.576], [4.892, 2.919, 10.595], [7.639, 2.194, 13.913], [10.381, 8.952, 8.912], [7.81, 1.194, 6.662], [5.103, 0.162, 6.699], [3.623, 8.076, 7.245], [8.402, 1.319, 10.806], [7.106, 9.813, 11.718], [5.194, 0.178, 8.306], [0.514, 9.245, 5.642], [6.644, 5.122, 7.249], [0.252, 3.848, 5.75], [9.777, 5.136, 5.988], [3.462, 2.107, 10.729], [9.61, 7.145, 15.008], [8.309, 4.967, 5.267], [2.108, 4.32, 18.069], [5.481, 8.5, 21.923], [5.482, 5.78, 21.738], [1.984, 7.035, 23.32], [1.983, 5.781, 21.738], [9.028, 10.152, 17.549], [9.236, 7.938, 16.764], [5.479, 1.78, 23.312], [7.048, 9.883, 20.095], [3.729, 0.486, 23.676], [2.459, 7.371, 18.069], [7.23, 9.617, 22.209], [0.231, 4.372, 22.226], [1.978, 3.255, 21.93], [5.498, 6.355, 19.724], [7.228, 2.927, 23.746], [8.978, 1.78, 23.314], [8.981, 3.258, 21.933], [0.561, 3.937, 15.667], [4.13, 3.344, 18.339], [5.746, 0.626, 15.108], [7.23, 8.181, 23.742], [1.974, 0.531, 21.725], [8.985, 5.786, 21.744], [8.978, 0.533, 21.725], [1.983, 8.502, 21.922], [7.397, 2.23, 16.747], [0.228, 2.926, 23.748], [5.479, 0.529, 21.724], [5.362, 5.131, 17.947], [3.731, 4.37, 22.219], [1.995, 0.379, 19.325], [0.239, 5.291, 20.026], [4.081, 0.213, 16.192], [3.732, 8.183, 23.741], [2.126, 5.839, 19.59], [7.795, 2.988, 18.586], [8.822, 6.177, 19.616], [7.198, 7.121, 20.2], [3.772, 4.654, 20.028], [5.482, 7.033, 23.321], [3.585, 7.226, 20.151], [5.869, 2.458, 19.142], [3.49, 1.722, 19.334], [7.228, 0.485, 23.681], [3.734, 5.738, 23.693], [5.732, 7.119, 15.815], [3.783, 9.703, 20.031], [9.477, 0.694, 15.312], [3.732, 9.618, 22.205], [7.439, 4.564, 19.897], [8.654, 1.509, 19.332], [7.232, 5.738, 23.699], [3.609, 8.767, 15.576], [8.982, 8.504, 21.931], [0.405, 9.868, 20.097], [8.973, 10.048, 19.56], [5.481, 3.254, 21.927], [0.239, 5.739, 23.702], [1.978, 1.78, 23.313], [7.668, 8.769, 15.918], [5.448, 0.526, 19.56], [6.213, 2.717, 15.115], [6.696, 4.65, 15.573], [0.233, 9.62, 22.207], [0.226, 0.485, 23.682], [8.984, 7.036, 23.327], [7.374, 0.116, 16.274], [7.23, 4.372, 22.224], [9.35, 7.998, 18.91], [3.729, 2.927, 23.742], [0.236, 8.182, 23.74], [1.688, 6.896, 15.218], [5.147, 7.93, 18.448], [0.986, 1.08, 17.812], [0.588, 9.041, 16.498], [4.512, 2.466, 16.63], [0.113, 6.133, 17.379], [4.575, 7.671, 14.507], [9.581, 3.843, 17.983], [6.399, 5.885, 16.66], [2.365, 3.835, 13.738], [3.008, 9.714, 17.855], [0.461, 4.525, 17.293], [3.185, 2.146, 13.779], [2.107, 8.102, 16.396], [8.976, 7.294, 11.99], [7.885, 6.309, 17.493], [7.648, 6.369, 11.221], [4.017, 6.023, 14.278], [4.631, 3.329, 13.945], [0.021, 0.207, 16.653], [0.313, 5.416, 13.47], [9.254, 1.689, 13.92]]}, "structure_after_r2SCAN": {"cell_angstrom": [10.5, 10.5, 29.0], "elements": "Si O O Si O O O O O O O O O O Si O O O O Si O Si O Si O O O Si O O Si O Si Si O O O O O Si O O Si Si Si Si Si O O O O O O Si Si O O O Si Si Si Si O O O O O O Si Si O O O O O Hf O O Hf Hf O O O Hf Hf O Hf O Hf O O Hf O O O O O O O O O O Hf Hf O Hf O Hf Hf Hf O O Hf O O O O O O O O Hf O O O O O O Hf O O Hf O Hf Hf O Hf O Hf Hf Hf O O O O O O O O O Al O V O O V Al Al O O Al O O Al O Al", "tags": "0110000011001011011111110101001001100110111010111110011011000011000001101222211212122212221112222212212111211111211122111211212112221111222121221111111111111111111111", "positions_angstrom": [[5.218, 5.362, 8.018], [0.959, 7.899, 12.851], [10.374, 2.03, 9.288], [4.324, 3.213, 6.129], [1.137, 1.319, 5.944], [6.629, 0.207, 6.147], [0.399, 10.289, 8.099], [4.559, 6.758, 7.458], [0.401, 4.532, 9.578], [0.479, 2.485, 13.19], [2.836, 3.386, 5.487], [2.194, 7.564, 6.674], [0.564, 8.44, 10.313], [7.838, 1.337, 8.264], [1.108, 3.11, 9.27], [8.793, 6.183, 9.832], [4.456, 1.588, 6.257], [8.948, 9.487, 9.652], [6.857, 4.899, 11.606], [1.138, 3.777, 13.843], [5.267, 5.361, 9.597], [4.176, 10.045, 9.397], [3.275, 0.834, 9.738], [4.237, 4.492, 13.506], [0.028, 6.51, 5.526], [9.802, 10.055, 12.135], [10.154, 7.907, 7.68], [10.315, 8.345, 11.795], [5.563, 3.87, 5.252], [4.366, 4.037, 7.551], [4.303, 8.215, 18.629], [4.326, 9.26, 6.306], [7.028, 4.199, 5.954], [9.386, 4.933, 9.124], [3.351, 0.888, 15.113], [3.38, 8.829, 8.67], [7.637, 2.713, 6.163], [4.802, 9.52, 10.772], [3.411, 1.456, 12.211], [1.472, 2.885, 6.223], [2.231, 3.008, 10.423], [6.497, 7.5, 10.792], [5.952, 8.736, 11.592], [0.607, 7.782, 6.356], [0.922, 6.697, 13.954], [0.201, 0.11, 6.477], [8.499, 10.266, 11.003], [4.242, 4.954, 11.991], [6.405, -0.055, 17.374], [8.384, 3.657, 9.376], [5.442, 8.284, 13.051], [1.792, 2.91, 7.815], [9.182, 0.542, 6.166], [5.441, 4.488, 10.934], [8.75, 2.098, 9.38], [9.522, 5.233, 7.576], [4.943, 2.937, 10.611], [8.293, 1.554, 13.903], [10.381, 8.952, 8.912], [7.81, 1.194, 6.662], [5.103, 0.162, 6.699], [3.623, 8.076, 7.245], [8.427, 1.367, 10.803], [7.167, 9.831, 11.75], [5.194, 0.178, 8.306], [0.514, 9.245, 5.642], [6.644, 5.122, 7.249], [0.252, 3.848, 5.75], [9.777, 5.136, 5.988], [3.527, 2.08, 10.737], [10.14, 6.798, 14.903], [8.309, 4.967, 5.267], [2.709, 4.151, 17.819], [6.157, 8.426, 21.668], [6.158, 5.707, 21.484], [2.66, 6.961, 23.066], [2.659, 5.708, 21.484], [9.647, 10.072, 17.234], [9.781, 7.854, 16.514], [6.155, 1.706, 23.057], [7.737, 9.804, 19.836], [4.405, 0.413, 23.422], [3.136, 7.179, 17.816], [7.906, 9.543, 21.954], [0.907, 4.298, 21.971], [2.654, 3.181, 21.675], [6.219, 6.232, 19.458], [7.903, 2.853, 23.491], [9.654, 1.706, 23.06], [9.656, 3.184, 21.679], [0.883, 3.799, 15.487], [4.782, 3.227, 18.072], [6.276, 0.467, 14.865], [7.906, 8.107, 23.488], [2.65, 0.457, 21.47], [9.66, 5.712, 21.49], [9.653, 0.459, 21.471], [2.658, 8.428, 21.667], [8.024, 2.119, 16.503], [0.904, 2.852, 23.493], [6.155, 0.455, 21.47], [6.06, 5.009, 17.647], [4.406, 4.296, 21.964], [2.645, 0.254, 19.099], [0.921, 5.19, 19.802], [4.772, -0.119, 16.014], [4.408, 8.109, 23.486], [2.8, 5.708, 19.338], [8.397, 2.872, 18.325], [9.494, 6.019, 19.343], [7.89, 7.021, 19.94], [4.451, 4.538, 19.754], [6.157, 6.959, 23.066], [4.245, 7.108, 19.918], [6.504, 2.352, 18.908], [4.142, 1.584, 18.999], [7.903, 0.411, 23.427], [4.41, 5.664, 23.439], [6.47, 6.992, 15.514], [4.473, 9.584, 19.8], [10.288, 0.399, 14.956], [4.407, 9.544, 21.95], [8.02, 4.493, 19.665], [9.341, 1.447, 19.057], [7.908, 5.664, 23.444], [4.203, 8.483, 15.468], [9.658, 8.43, 21.676], [1.044, 9.743, 19.854], [9.63, 9.962, 19.242], [6.157, 3.18, 21.672], [0.915, 5.665, 23.447], [2.653, 1.706, 23.058], [8.332, 8.723, 15.533], [6.113, 0.391, 19.261], [6.79, 2.544, 14.866], [7.383, 4.474, 15.239], [0.908, 9.546, 21.952], [0.902, 0.411, 23.427], [9.66, 6.963, 23.072], [8.183, 0.117, 15.73], [7.906, 4.298, 21.969], [9.968, 7.874, 18.626], [4.404, 2.853, 23.488], [0.911, 8.109, 23.486], [2.257, 6.767, 14.848], [5.8, 7.801, 18.186], [1.594, 0.914, 17.607], [1.202, 8.826, 16.291], [5.272, 2.495, 16.339], [0.877, 6.032, 17.14], [5.086, 7.35, 14.406], [10.106, 3.954, 17.906], [7.082, 5.712, 16.341], [2.811, 3.615, 13.855], [3.608, 9.536, 17.686], [1.043, 4.409, 17.103], [3.648, 1.936, 13.79], [2.66, 7.834, 16.164], [9.005, 7.481, 12.018], [8.516, 6.188, 17.213], [7.778, 6.434, 11.164], [4.613, 5.654, 14.489], [5.116, 3.082, 13.726], [0.725, 0.026, 16.39], [0.857, 5.219, 13.214], [9.916, 1.115, 13.404]]}, "run_times": ["melt and quench of 2 cells with the learned potential PET-MAD, 64 runs (166 atoms): 2,394 to 5,449 s each on 4 vCPUs (AMD EPYC, Intel Xeon).", "r²SCAN relaxation, 128 runs (166 atoms): 111 to 646 s each on 16 vCPUs (AMD EPYC, Intel Xeon).", "HSE06 single point, 4 runs (166 atoms): 408 to 1,117 s each on 16 vCPUs (AMD EPYC, Intel Xeon)."]}